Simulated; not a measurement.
{"formula": "Cs3Hg2SnBr9", "space_group": "P-3m1", "property": "orbital make-up of the electronic states", "method": {"name": "r²SCAN+rVV10, with Löwdin's projections of the states", "program": "our DFT code", "known_error": "In our tests on 61 crystals, our DFT code and VASP agreed within 0.05 eV on a centre and 1 point on a share nine times in ten, but another choice of orbitals often changes a share by 10 to 60% of itself, and typically moves a centre by 0.1 eV, or by 0.3 for an early metal's d and 0.7 for a metal's p."}, "notes": ["Our DFT code projects the states on free atoms' orbitals, made orthogonal by Löwdin's method, and our own script averages over energy, so counts and shares are approximate.", "A shell's centre is the mean energy of the middle 80% of its filled states, over all its element's atoms, and its marks are the means around their 10% and 90% points. Its count includes its share of the bonds, so a formally empty shell has one too.", "Energies are from the Fermi level, and states are counted down to −17 eV. A shell may have gaps between its marks, so its centre is a mean and needn't be a level. Weight in a distant band can pull a mark far out, and the centre too.", "Densities of states are of both spins, and are converged to about 5%, except beside narrow peaks and in dips. Those at the Fermi level are averaged over about 0.1 eV, so beside a steep edge they take in its tail.", "The empty d shell of Cs isn't projected on, though those of Ca, Sr and Ba are. So the other atoms' figures take in part of that weight, and can read up to about a fifth higher than they would beside one of those three.", "The rest of the states lies in shells that aren't named, such as most elements' outer s, or in no orbital, as between the atoms. Most metals' empty p shells aren't projected on, so their neighbours' counts and shares take in part of that weight.", "These states are calculated without spin–orbit coupling, which would split Br 4p, Cs 5p, Hg 5d and Sn 5p."], "values": {"filled_shells": {"Cs 5p": {"electrons_per_atom": 6.0, "centre_eV": -8.27, "lower_mark_eV": -8.3, "upper_mark_eV": -8.2}, "Hg 5d": {"electrons_per_atom": 10.0, "centre_eV": -6.94, "lower_mark_eV": -7.4, "upper_mark_eV": -5.8}, "Sn 5s": {"electrons_per_atom": 1.8, "centre_eV": -5.84, "lower_mark_eV": -9.7, "upper_mark_eV": -0.5}, "Sn 5p": {"electrons_per_atom": 1.6, "centre_eV": null, "lower_mark_eV": null, "upper_mark_eV": -2.6}, "Br 4p": {"electrons_per_atom": 5.6, "centre_eV": -2.79, "lower_mark_eV": -5.1, "upper_mark_eV": -1.9}}, "states_at_the_fermi_level_per_eV_per_atom": 0.066, "mean_states_per_eV_per_atom_in_ranges_from_the_fermi_level": {"−1.5 to 0 eV": 0.09, "−0.3 to 0 eV": 0.1, "0 to 0.3 eV": 0.033, "0 to 1.5 eV": 0.096}, "shares_at_the_fermi_level_percent": {"Br 4p": 55, "Sn 5s": 22, "Hg 5d": 4, "Sn 5p": 3, "the rest": 17}, "states_at_the_fermi_level_per_eV_per_atom_of_its_element": {"Hg 5d": 0.018, "Sn 5s": 0.22, "Sn 5p": 0.031, "Br 4p": 0.06}}, "structure": {"cell": {"a": 7.927, "c": 9.707}, "sites": [["Cs", "1a", 0, 0, 0], ["Cs", "2d", "1/3", "2/3", 0.3278], ["Hg", "2d", "1/3", "2/3", 0.8386], ["Sn", "1b", 0, 0, 0.5], ["Br", "3e", 0.5, 0, 0], ["Br", "6i", 0.1678, 0.8322, 0.6683]], "relaxed_in": "r²SCAN+rVV10", "starting_structure": "a calculated one from the Alexandria database"}, "ground_state": {"method": "r²SCAN+rVV10", "program": "our DFT code", "energy_above_hull_meV_per_atom": 34, "magnetic_order": "none"}, "notes_on_the_results": {"notes": ["Part of Sn 5p lies far down, among the s bands, which pull its lower mark down to −15.3 eV, and can pull its centre too, which comes out at −5.98 eV, so neither is given as a value.", "Within 1.5 eV of the Fermi level the density of states, per eV and atom and averaged over about 0.1 eV, is highest (0.31) at the lower end of that range. Within 1.5 eV of the Fermi level it is lowest (0.025) at +0.25 eV."]}, "run_times": {"this_property": ["Our DFT code, r²SCAN+rVV10 single point with density of states (15 atoms, 100 k-points, 700-point k-mesh for the density of states): 52 s on 16 vCPUs (Intel Xeon)."]}}